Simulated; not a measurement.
{"formula": "Ca2MgAl2Si3O12", "space_group": "P-1", "property": "surface energy and band edges", "of": {"face": "(0 0 1)", "termination": "O, with O at 0.52 Å and O at 0.83 Å beneath it as cut"}, "method": {"name": "r²SCAN on a slab, with HSE06 for the band edges that are marked so", "program": "dft", "known_error": "In our tests on ten faces, ionisation energies were on average 0.4 eV off in HSE06 and 0.8 in r²SCAN, and up to 1.1 and 1.7 too low (MgO), and seven faces' affinities 0.3 and 0.4 eV off on average, and up to 0.9 and 1.2; the surface energy is untested."}, "notes": ["The band edges are the crystal's own, and leave out the face's states in the gap.", "The cut breaks 9.4 Al–O (1.77 to 1.92 Å) and 9.4 Ca–O (2.41 to 2.44 Å) bonds per nm², for the two new faces together.", "The slab is bare and stoichiometric. A learned potential (PET-OMat) chose its cut and starting positions, from which r²SCAN relaxed it, with its middle held. A reconstruction may have been missed.", "The remaining notes are on the crystal's structure and ground state.", "The gap in r²SCAN is typically 20 to 30% too narrow, by our tests."], "caution": "Some of these results are doubtful; see the notes after them.", "values": {"surface_energy_J_per_m2": 1.3, "ionisation_energy_eV": 6.85, "electron_affinity_eV": 0.99, "ionisation_energy_hse06_eV": 7.62, "electron_affinity_hse06_eV": 0.71, "gap_at_face_eV": 4.91, "filled_surface_states_above_valence_top_eV": 0.55, "empty_surface_states_below_conduction_bottom_eV": 0.4, "tensile_surface_stress_averaged_over_directions_N_per_m": 3.6, "outer_atoms_move_out_from_slab_middle_A": {"O": -0.55}}, "structure": {"cell": {"a": 6.505, "b": 6.546, "c": 10.558, "alpha": 78.29, "beta": 77.72, "gamma": 84.21}, "sites": [["Ca", "2i", 0.1887, 0.3094, 0.3766], ["Ca", "2i", 0.1953, 0.2963, 0.8707], ["Mg", "2i", 0.4049, 0.0947, 0.1257], ["Al", "2i", 0.314, 0.6105, 0.6079], ["Al", "2i", 0.4115, 0.0844, 0.6212], ["Si", "2i", 0.1147, 0.8113, 0.3624], ["Si", "2i", 0.1221, 0.7996, 0.8608], ["Si", "2i", 0.3076, 0.6238, 0.1139], ["O", "2i", 0.1096, 0.1059, 0.0896], ["O", "2i", 0.1233, 0.096, 0.5943], ["O", "2i", 0.1234, 0.6821, 0.2411], ["O", "2i", 0.1269, 0.6518, 0.7529], ["O", "2i", 0.1574, 0.6303, 0.4877], ["O", "2i", 0.1737, 0.6324, 0.9956], ["O", "2i", 0.2997, 0.9739, 0.3239], ["O", "2i", 0.3054, 0.9663, 0.806], ["O", "2i", 0.3885, 0.3903, 0.1647], ["O", "2i", 0.395, 0.3516, 0.6534], ["O", "2i", 0.4769, 0.7989, 0.0698], ["O", "2i", 0.4806, 0.8192, 0.5636]], "relaxed_in": "r²SCAN", "starting_structure": "a calculated one from the Materials Project", "slab": {"atoms": 120, "thickness_A": 30.4, "surface_cell": {"a": 6.51, "b": 6.55, "gamma": 84.2}}}, "ground_state": {"method": "r²SCAN", "program": "dft", "energy_above_hull_meV_per_atom": 6, "magnetic_order": "none"}, "notes_on_the_results": {"notes": ["Relaxing moves Al atoms by up to 1.5 Å, so the values are of a face that has rearranged, and may no longer end as it was cut.", "The lowest of the face's empty states lies only 1.39 eV under the vacuum level, and so may reach well outside the face.", "The remaining notes are on the crystal's structure and ground state.", "Learned potentials relaxed some other structures of this formula and put them higher, and DFT didn't calculate them, so one may still be lower."]}, "run_times": {"this_property": ["The learned potential PET-OMat, first guess at the structure, which DFT may not use (40 atoms): 11 s on 4 vCPUs (Intel Xeon).", "The learned potential PET-OMat, screening and relaxations of candidate slabs, 4 runs: from 2.2 min (at most 128 atoms, 1 face) to 15 min (at most 128 atoms, 12 faces) on 16 vCPUs, summing to 32 min.", "r²SCAN relaxation in a fixed cell, 8 runs (cell with vacuum): from 21 s (80 atoms, 6 k-points, 5 steps) to 83 s (120 atoms, 6 k-points, 7 steps) on 16 vCPUs, summing to 6.8 min.", "r²SCAN single point, 15 runs: from 7 s (40 atoms, 32 k-points) to 1.9 min (120 atoms, 16 k-points, cell with vacuum) on 16 vCPUs, summing to 9.7 min.", "r²SCAN single point with band energies, 6 runs: from 6 s (40 atoms, 18 k-points, bands at 1 k-point) to 2.4 min (120 atoms, 16 k-points, bands at 20 k-points, cell with vacuum) on 16 vCPUs, summing to 7.4 min.", "HSE06 single point with band energies (40 atoms, 18 k-points, bands at 1 k-point): 35 s on 16 vCPUs (Intel Xeon).", "HSE06 single point, 4 runs (80 atoms, 4 k-points, cell with vacuum): 44 s to 2.3 min each on 16 vCPUs, summing to 6.9 min.", "Together these used 17 vCPU-hours.", "These runs were for 4 cuts of its faces together."]}}